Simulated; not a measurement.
{"formula": "Mg2Al3CrS8", "space_group": "R-3m", "property": "magnetic ground state among collinear orders", "method": {"name": "r²SCAN", "program": "dft", "known_error": "On insulators without a U in our tests, it told rightly whether a magnet has a net moment or is an antiferromagnet in 124 of 135, missed measured ordered moments by 0.4 μB on average, and gave an order to 9 of 22 that really have none. Its competing phases and elements may have used one too. Put on one zero, their energies agreed within 0.13 meV per atom in nine of ten, but about one magnetic run in fifty ended in another state."}, "notes": ["The moments are spins alone, and a site's is that within a sphere whose radius is about 0.4 of its atom's shortest bond."], "caution": "Some of these results are doubtful; see the notes after them.", "structure": {"cell": {"a": 7.184, "c": 17.699}, "sites": [["Mg", "6c", 0, 0, 0.3742], ["Al", "9d", 0.5, 0, 0.5], ["Cr", "3a", 0, 0, 0], ["S", "6c", 0, 0, 0.238], ["S", "18h", 0.1507, 0.8493, 0.0876]], "relaxed_in": "r²SCAN", "starting_structure": "a calculated one from the Materials Project"}, "values": {"magnetic_order": "antiferromagnetic", "kind_of_order_is_decided_in_this_method": true, "net_moment_μB_per_formula_unit": 0.0, "site_moments_μB": {"Cr": [2.77, -2.77]}, "list_of_orders": [{"order": "the ground state's order (spins opposed in none of the Cr–Cr pairs at 7.18 Å and all at 7.21 Å)", "energy_meV_per_magnetic_atom": -4.7}, {"order": "spins opposed in 2/3 of the Cr–Cr pairs at 7.18 Å and 2/3 at 7.21 Å", "energy_meV_per_magnetic_atom": -4.3}, {"order": "spins opposed in 2/3 of the Cr–Cr pairs at 7.18 Å and 1/3 at 7.21 Å", "energy_meV_per_magnetic_atom": -2.8}, {"order": "parallel spins", "energy_meV_per_magnetic_atom": 0}]}, "ground_state": {"method": "r²SCAN", "program": "dft", "energy_above_hull_meV_per_atom": 12}, "notes_on_the_results": {"notes": ["By their coarse meshes of k-points, the list's energies can be several meV off.", "Spins are parallel out to 7.18 Å, and opposed in all of the Cr–Cr pairs at 7.21 Å and in all at 10.18 Å. The spins form alternating (001) layers, 5.9 Å apart. With its spins parallel, the net moment is 3.00 μB per formula unit, which counts the spin outside the spheres too.", "This is the lowest state found from five collinear starts. The list's distances and energies, per Cr, are from rougher runs with fewer k-points, on the structure relaxed from parallel spins. With the full k-points, and relaxed only where that promised a gain, this state lies 4.6 meV per Cr below parallel spins. Relaxing this order promised next to no gain, so its structure is the one to which the parallel start relaxed. The list leaves out the state without moments, which lies at +2782.", "Without a U, the gap in r²SCAN of a compound with moments on an open d shell can be several times too narrow."]}}